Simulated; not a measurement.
{"subject": "Diffusion of the O interstitial, at charge -2, along the (-111) twin boundary of HfO2 (monoclinic)", "series": ["Interstitials diffusing along the (-111) twin boundary of HfO2 (monoclinic), in which the moving element or its charge changes", "Diffusion of the O interstitial, at charge -2, along grain boundaries of HfO2 (monoclinic), in which the boundary changes"], "method": "Plane-wave PAW r²SCAN, at a cutoff of 540 eV, with no spin–orbit coupling, zero-point energy, tunnelling or entropy. The periodic cell has 360 sites and one defect, 11.9 Å from its images. Its size is fixed, as are the atoms at its second boundary, 17.0 Å away on one side and 14.4 Å on the other side. The perfect crystal's cell has 240 sites, and meshes that are about as dense. A learned potential proposed the defect's forms and the hops between them, some of several atoms at once, within about 4.5 Å of the boundary. An optimiser of ours then relaxed on r²SCAN's forces the forms that might be lowest, and the forms and saddles of the lowest routes, aiming at 0.03 eV/Å, on 2 k-points and with a Gaussian smearing of 0.01 eV. Those runs had no spin. Hops in which atoms pass from site to site in a ring round the cell were left out. Each relaxed hop was traced from end to end, in steps that move no atom by more than about 0.7 Å, so a short one may have no points but its ends and its top. No frequencies were calculated. Each energy is a single point on 2 k-points, with a search for lower electronic states, extrapolated from a smearing of 0.01 eV. In the hybrids that search is the program's lighter one. The other methods are such single points on r²SCAN's deciding structures, on 2 k-points, scaled to their own volume of HfO2: HSE06 (510 eV, lengths × 1), DD-PBE0 (510 eV, lengths × 1.001) and PBEsol (510 eV, lengths × 0.9974). Lengths, charges and moments are r²SCAN's. DD-PBE0 is a dielectric-dependent hybrid, whose share of exact exchange, 0.22, is one over r²SCAN's electronic permittivity of the host. The cell's charge is fixed, on a uniform background, with no correction for its images. Levels are means over the k-points, counted from the perfect crystal's valence edge. One with little share near the defect is the host's. The cell's charge bends the bands, and so shifts them by tenths of an eV or more. A route is a chain of hops that carries the defect on without end, at least partly along the named direction, and its migration barrier is its highest point over that defect's lowest form. Of the host's atoms only O was sent from site to site, so forms and routes with antisites weren't sought, though any that turned up count. They could raise or lower the barrier. The clean boundary has the crystal's composition, and a strongly bound defect may mean that a real one doesn't. Each migration barrier counts from the lowest state in its own cell, so where the boundary binds the mover it can have a higher one than the crystal and still carry more.", "known_errors": "In random cases with a gap, a second search, twice as hard and on another potential, changed the easiest direction's value by 0.14 eV on average (10% of the mean value), and by over 0.1 eV in 2 of 12, and the other direction's by 0.05 eV on average (3% of the mean value), and by over 0.1 eV in 1 of 10. In tests, mostly of metals' grain boundaries, a new search in a cell of about twice the area changed the easiest direction's value by 0.15 eV on average (8% of the mean value), and by over 0.1 eV in 7 of 12, and the other direction's by 0.13 eV on average (6% of the mean value), and by over 0.1 eV in 3 of 11. One ordered boundary or interface at 0 K isn't a real one, which is more disordered and has many routes.", "lab_check": "This sort missed its lab check, of migration barriers in oxides. The mean error of r²SCAN was 2.69 eV for 6 measured activation energies, none in HfO₂ (75% of their size, with all of ours too low). Differences between movers in one oxide were off by 2.33 eV, or 166% of their measured size. A measured one can include the cost of forming the defect, which a migration barrier doesn't.", "clean_boundary": {"method": "r²SCAN", "crystal": "monoclinic", "disorientation_deg": 105.09, "energy_J_m2": 0.937, "excess_volume_A": -0.03, "work_of_separation_J_m2": 1.58, "roomiest_hole_radius_A": 2.1, "roomiest_hole_radius_in_the_bulk_A": 2.03, "repeat_in_coincidence_cells": 1, "found_by": "A search of 1,698 trials on interatomic potentials, ranked by the learned PET-MAD, varied the grains' slide, the boundary's number of atoms and its repeat, at the crystal's composition. r²SCAN relaxed the lowest candidates, and this is the lowest of those that ended soundly, or the simplest that ties with it.", "electron's_potential_in_the_upper_grain_over_the_lower_eV": 0.12}, "gap_of_the_perfect_crystal_eV": {"r²SCAN": 4.59, "HSE06": 5.68, "DD-PBE0": 6.15, "PBEsol": 4.0}, "doubts": ["Some of these results are doubtful; see the notes after them."], "in_the_perfect_crystal": [{"defect": "the O interstitial", "searched": {"PET-MAD": {"starts": 114, "forms": 6, "paths": 131}, "r²SCAN": {"forms": 1, "paths": 1, "further_tops_looked_at": 2}}, "forms": [{"form": "A", "O_atom_farthest_off_a_site": {"neighbours_A": {"Hf": [2.06, 2.11, 2.18], "O": [2.35, 2.4, 2.53, 2.58, 2.6]}, "next_atom_beyond_those_A": 2.7, "Voronoi_volume_A3": 11.4, "from_the_nearest_O_site_A": 1.44, "Bader_charge_e": -1.31}, "host_atoms_well_off_their_sites": 2, "levels": {"r²SCAN": {"highest_filled": {"eV": 0.46, "share_near_the_defect": 0.81}, "lowest_empty": {"eV": 4.62, "share_near_the_defect": 0.01}}, "HSE06": {"highest_filled": {"eV": 0.46, "share_near_the_defect": 0.82}, "lowest_empty": {"eV": 5.72, "share_near_the_defect": 0.01}}}, "over_the_lowest_form_eV": {"r²SCAN": 0.0}}], "main_hops": [{"hop": 1, "between_forms": ["A", "A"], "atoms_that_move_A": [["O", 1.08], ["O", 1.01]], "O_at_the_top": {"neighbours_A": {"Hf": [2.1, 2.13, 2.15], "O": [2.34, 2.42, 2.61]}, "next_atom_beyond_those_A": 2.65, "Voronoi_volume_A3": 11.8, "Bader_charge_e": -1.33}, "levels": {"r²SCAN": {"highest_filled": {"eV": 0.52, "share_near_the_defect": 0.86}, "lowest_empty": {"eV": 4.62, "share_near_the_defect": 0.03}}, "HSE06": {"highest_filled": {"eV": 0.53, "share_near_the_defect": 0.87}, "lowest_empty": {"eV": 5.72, "share_near_the_defect": 0.03}}}, "top_over_its_two_ends_eV": {"r²SCAN": [0.23, 0.23]}, "top_over_the_lowest_form_eV": {"r²SCAN": 0.23}}], "lowest_route_in_any_direction": {"hops_in_a_repeat": 2, "repeat_A": 5.29, "highest_hop": 1, "migration_barrier_eV": {"r²SCAN": 0.23, "HSE06": 0.24, "DD-PBE0": 0.24, "PBEsol": 0.22}}}], "at_the_boundary": [{"defect": "the O interstitial", "searched": {"PET-MAD": {"starts": 296, "forms": 85, "paths": 120}, "r²SCAN": {"forms": 15, "paths": 17, "further_tops_looked_at": 12}}, "forms": [{"form": "A", "O_atom_farthest_off_a_site": {"height_A": 0.43, "neighbours_A": {"Hf": [2.04, 2.09, 2.2]}, "next_atom_beyond_those_A": 2.43, "Voronoi_volume_A3": 11.3, "from_the_nearest_O_site_A": 1.96, "Bader_charge_e": -1.32}, "host_atoms_well_off_their_sites": 1, "levels": {"r²SCAN": {"highest_filled": {"eV": 0.41, "share_near_the_defect": 0.77}, "lowest_empty": {"eV": 4.44, "share_near_the_defect": 0.0}}, "HSE06": {"highest_filled": {"eV": 0.43, "share_near_the_defect": 0.77}, "lowest_empty": {"eV": 5.52, "share_near_the_defect": 0.0}}}, "over_the_lowest_form_eV": {"r²SCAN": 0.0}}, {"form": "B", "O_atom_farthest_off_a_site": {"height_A": 0.42, "neighbours_A": {"Hf": [2.03, 2.09, 2.23], "O": [2.41, 2.44, 2.5, 2.52]}, "next_atom_beyond_those_A": 2.66, "Voronoi_volume_A3": 11.2, "from_the_nearest_O_site_A": 1.95, "Bader_charge_e": -1.32}, "host_atoms_well_off_their_sites": 1, "levels": {"r²SCAN": {"highest_filled": {"eV": 0.43, "share_near_the_defect": 0.77}, "lowest_empty": {"eV": 4.45, "share_near_the_defect": 0.0}}}, "over_the_lowest_form_eV": {"r²SCAN": 0.09}}, {"form": "C", "O_atom_farthest_off_a_site": {"height_A": 2.25, "neighbours_A": {"Hf": [2.04, 2.07, 2.22], "O": [2.43, 2.44, 2.5, 2.52]}, "next_atom_beyond_those_A": 2.63, "Voronoi_volume_A3": 11.1, "from_the_nearest_O_site_A": 1.42, "Bader_charge_e": -1.32}, "host_atoms_well_off_their_sites": 5, "levels": {"r²SCAN": {"highest_filled": {"eV": 0.36, "share_near_the_defect": 0.66}, "lowest_empty": {"eV": 4.46, "share_near_the_defect": 0.0}}}, "over_the_lowest_form_eV": {"r²SCAN": 0.41}}, {"form": "D", "O_atom_farthest_off_a_site": {"height_A": 2.27, "neighbours_A": {"Hf": [1.99, 2.09, 2.11]}, "next_atom_beyond_those_A": 2.39, "Voronoi_volume_A3": 11.2, "from_the_nearest_O_site_A": 1.46, "Bader_charge_e": -1.31}, "host_atoms_well_off_their_sites": 2, "levels": {"r²SCAN": {"highest_filled": {"eV": 0.44, "share_near_the_defect": 0.74}, "lowest_empty": {"eV": 4.47, "share_near_the_defect": 0.0}}}, "over_the_lowest_form_eV": {"r²SCAN": 0.9}}, {"form": "E", "O_atom_farthest_off_a_site": {"height_A": 2.31, "neighbours_A": {"Hf": [1.98, 2.1, 2.12]}, "next_atom_beyond_those_A": 2.41, "Voronoi_volume_A3": 11.1, "from_the_nearest_O_site_A": 1.44, "Bader_charge_e": -1.31}, "host_atoms_well_off_their_sites": 2, "levels": {"r²SCAN": {"highest_filled": {"eV": 0.46, "share_near_the_defect": 0.75}, "lowest_empty": {"eV": 4.47, "share_near_the_defect": 0.0}}}, "over_the_lowest_form_eV": {"r²SCAN": 0.93}}, {"form": "F", "O_atom_farthest_off_a_site": {"height_A": 0.44, "neighbours_A": {"Hf": [2.0, 2.08, 2.11]}, "next_atom_beyond_those_A": 2.38, "Voronoi_volume_A3": 11.1, "from_the_nearest_O_site_A": 1.63, "Bader_charge_e": -1.3}, "host_atoms_well_off_their_sites": 4, "levels": {"r²SCAN": {"highest_filled": {"eV": 0.47, "share_near_the_defect": 0.75}, "lowest_empty": {"eV": 4.47, "share_near_the_defect": 0.0}}}, "over_the_lowest_form_eV": {"r²SCAN": 1.36}}, {"form": "G", "O_atom_farthest_off_a_site": {"height_A": 0.48, "neighbours_A": {"Hf": [1.99, 2.09, 2.11]}, "next_atom_beyond_those_A": 2.41, "Voronoi_volume_A3": 11.1, "from_the_nearest_O_site_A": 1.62, "Bader_charge_e": -1.31}, "host_atoms_well_off_their_sites": 6, "levels": {"r²SCAN": {"highest_filled": {"eV": 0.5, "share_near_the_defect": 0.76}, "lowest_empty": {"eV": 4.45, "share_near_the_defect": 0.0}}}, "over_the_lowest_form_eV": {"r²SCAN": 1.4}}, {"form": "H", "O_atom_farthest_off_a_site": {"height_A": 3.94, "neighbours_A": {"Hf": [2.01, 2.13, 2.31], "O": [2.41, 2.45]}, "next_atom_beyond_those_A": 2.61, "Voronoi_volume_A3": 11.7, "from_the_nearest_O_site_A": 1.25, "Bader_charge_e": -1.31}, "host_atoms_well_off_their_sites": 2, "levels": {"r²SCAN": {"highest_filled": {"eV": 0.31, "share_near_the_defect": 0.68}, "lowest_empty": {"eV": 4.47, "share_near_the_defect": 0.0}}}, "over_the_lowest_form_eV": {"r²SCAN": 2.03}}], "main_hops": [{"hop": 1, "between_forms": ["A", "B"], "atoms_that_move_A": [["O", 0.66]], "O_at_the_top": {"height_A": 0.05, "neighbours_A": {"Hf": [2.1, 2.25, 2.47, 2.6], "O": [2.55, 2.59, 2.63]}, "next_atom_beyond_those_A": 2.75, "Voronoi_volume_A3": 13.8, "Bader_charge_e": -1.4}, "levels": {"r²SCAN": {"highest_filled": {"eV": 0.43, "share_near_the_defect": 0.8}, "lowest_empty": {"eV": 4.44, "share_near_the_defect": 0.0}}}, "top_over_its_two_ends_eV": {"r²SCAN": [0.1, 0.0]}, "top_over_the_lowest_form_eV": {"r²SCAN": 0.1}}, {"hop": 2, "between_forms": ["A", "B"], "atoms_that_move_A": [["O", 2.68], ["O", 2.41], ["O", 2.06], ["O", 1.48], ["O", 0.85]], "O_at_the_top": {"height_A": 0.84, "neighbours_A": {"Hf": [2.06, 2.12]}, "next_atom_beyond_those_A": 2.39, "Voronoi_volume_A3": 12.3, "Bader_charge_e": -1.35}, "levels": {"r²SCAN": {"highest_filled": {"eV": 0.43, "share_near_the_defect": 0.88}, "lowest_empty": {"eV": 4.46, "share_near_the_defect": 0.0}}, "HSE06": {"highest_filled": {"eV": 0.45, "share_near_the_defect": 0.88}, "lowest_empty": {"eV": 5.54, "share_near_the_defect": 0.0}}}, "top_over_its_two_ends_eV": {"r²SCAN": [1.17, 1.07]}, "top_over_the_lowest_form_eV": {"r²SCAN": 1.17}}], "lowest_route_along_[101]": {"hops_in_a_repeat": 2, "repeat_A": {"[101]": 3.22, "normal to [101]": 6.53}, "highest_hop": 2, "migration_barrier_eV": {"r²SCAN": 1.17, "HSE06": 1.19, "DD-PBE0": 1.18, "PBEsol": 1.09}}, "lowest_route_along_the_normal_to_[101]": {"hops_in_a_repeat": 2, "repeat_A": {"[101]": 3.22, "normal to [101]": 6.53}, "highest_hop": 2, "migration_barrier_eV": {"r²SCAN": 1.17, "HSE06": 1.19, "DD-PBE0": 1.18, "PBEsol": 1.09}}}], "result": {"in the perfect crystal": {"migration_barrier_eV": {"r²SCAN": 0.23, "HSE06": 0.24, "DD-PBE0": 0.24, "PBEsol": 0.22}}, "along [101]": {"migration_barrier_eV": {"r²SCAN": 1.17, "HSE06": 1.19, "DD-PBE0": 1.18, "PBEsol": 1.09}}, "along the normal to [101]": {"migration_barrier_eV": {"r²SCAN": 1.17, "HSE06": 1.19, "DD-PBE0": 1.18, "PBEsol": 1.09}}, "easiest_direction_less_the_perfect_crystal_eV": {"r²SCAN": 0.94, "HSE06": 0.95, "DD-PBE0": 0.94, "PBEsol": 0.87}, "agreement": "The methods agree on the sign. In r²SCAN, HSE06, DD-PBE0 and PBEsol the migration barrier is higher along the boundary. They span 0.08 eV, or 8% of the largest. A charged cell gives no segregation energy, so this doesn't say whether the boundary carries more or less than the crystal. A barrier can be higher only because the defect is bound.", "log10_rates": {"about": "The common logarithm of (kT/h) exp(−E/kT), per second, with that migration barrier as E. The prefactor is assumed, and entropies and correlation are left out, so it may be off by a few powers of ten. It's for a defect that is already there.", "at_400_C": {"easiest direction": {"r²SCAN": 4.4, "HSE06": 4.2, "DD-PBE0": 4.3, "PBEsol": 5.0, "spread": 0.8}, "perfect crystal": {"r²SCAN": 11.4, "HSE06": 11.4, "DD-PBE0": 11.4, "PBEsol": 11.5, "spread": 0.1}}, "at_1000_C": {"easiest direction": {"r²SCAN": 8.8, "HSE06": 8.7, "DD-PBE0": 8.8, "PBEsol": 9.1, "spread": 0.4}, "perfect crystal": {"r²SCAN": 12.5, "HSE06": 12.5, "DD-PBE0": 12.5, "PBEsol": 12.6, "spread": 0.1}}}}, "structures": {"of": "the O interstitial, at the boundary, relaxed in r²SCAN", "cell_A": [[10.2331, -6.5272, 0.0], [9.9524, 6.5272, 0.0], [3.0351, 1.2752, 31.4417]], "boundary_at_z_A": 15.72, "symbols": "Hf Hf Hf Hf Hf Hf Hf Hf Hf Hf Hf Hf Hf Hf Hf O O O O O O O O O O O O O O O O O O O O O O O O O O O O O O O O O Hf Hf Hf Hf Hf Hf Hf Hf Hf Hf Hf Hf Hf Hf Hf Hf Hf Hf Hf Hf Hf Hf Hf Hf Hf Hf Hf Hf Hf Hf Hf Hf Hf Hf Hf Hf Hf Hf Hf Hf Hf Hf Hf Hf Hf Hf Hf Hf Hf Hf Hf Hf Hf Hf Hf Hf Hf Hf Hf Hf Hf Hf Hf Hf Hf Hf Hf Hf Hf Hf Hf Hf Hf Hf Hf Hf Hf Hf Hf Hf Hf Hf Hf Hf Hf Hf Hf Hf Hf Hf Hf Hf Hf Hf Hf Hf Hf Hf Hf Hf Hf Hf Hf Hf Hf O O O O O O O O O O O O O O O O O O O O O O O O O O O O O O O O O O O O O O O O O O O O O O O O O O O O O O O O O O O O O O O O O O O O O O O O O O O O O O O O O O O O O O O O O O O O O O O O O O O O O O O O O O O O O O O O O O O O O O O O O O O O O O O O O O O O O O O O O O O O O O O O O O O O O O O O O O O O O O O O O O O O O O O O O O O O O O O O O O O O O O O O O O O O O O O O O O O O O O O O O O O O O O O O", "lowest_form_A": [[6.44, 1.58, 0.52], [6.33, 5.41, 28.83], [8.05, 1.82, 29.11], [4.75, 2.41, 29.32], [9.6, 5.37, 29.49], [13.17, 1.58, 0.52], [13.06, 5.41, 28.83], [14.78, 1.82, 29.11], [11.48, 2.41, 29.32], [16.33, 5.37, 29.49], [19.9, 1.58, 0.52], [19.79, 5.41, 28.83], [21.51, 1.82, 29.11], [18.21, 2.41, 29.32], [23.06, 5.37, 29.49], [1.64, 0.7, 0.04], [6.51, 3.79, 0.26], [9.49, 5.94, 0.46], [11.15, 6.3, 28.29], [6.61, 3.23, 28.53], [6.54, 7.48, 28.91], [9.45, 7.44, 29.64], [9.53, 3.21, 29.77], [4.9, 4.57, 30.09], [7.65, 5.57, 30.31], [7.56, 2.6, 31.12], [8.37, 0.7, 0.04], [13.23, 3.79, 0.26], [16.22, 5.94, 0.46], [17.88, 6.3, 28.29], [13.34, 3.23, 28.53], [13.27, 7.48, 28.91], [16.18, 7.44, 29.64], [16.26, 3.21, 29.77], [11.63, 4.57, 30.09], [14.38, 5.57, 30.31], [14.29, 2.6, 31.12], [15.1, 0.7, 0.04], [19.96, 3.79, 0.26], [22.94, 5.94, 0.46], [24.6, 6.3, 28.29], [20.07, 3.23, 28.53], [20.0, 7.48, 28.91], [22.9, 7.44, 29.64], [22.98, 3.21, 29.77], [18.35, 4.57, 30.09], [21.11, 5.57, 30.31], [21.02, 2.6, 31.12], [4.77, 5.14, 0.73], [8.28, 4.44, 1.13], [3.26, 1.54, 1.25], [6.42, 5.66, 3.7], [8.22, 2.71, 3.98], [4.97, 2.06, 4.15], [3.23, 5.67, 4.4], [3.21, 3.25, 6.87], [4.97, 0.32, 7.11], [4.95, 6.19, 7.3], [6.71, 3.26, 7.55], [6.71, 0.84, 10.01], [4.95, 4.45, 10.28], [8.44, 3.78, 10.45], [3.48, 0.84, 10.69], [6.67, 4.96, 13.16], [8.38, 2.06, 13.4], [5.18, 1.36, 13.62], [3.5, 4.91, 13.89], [3.32, 2.38, 16.26], [8.32, 5.6, 16.6], [4.97, 5.96, 16.72], [6.65, 2.33, 16.96], [6.66, 4.76, 19.42], [8.37, 1.21, 19.7], [4.87, 1.88, 19.84], [9.9, 4.79, 20.1], [9.87, 7.18, 22.57], [4.88, 3.58, 22.83], [8.14, 4.24, 22.99], [6.38, 7.17, 23.26], [9.87, 3.04, 25.73], [8.13, 5.94, 25.95], [11.36, 6.63, 26.14], [6.38, 3.02, 26.39], [11.5, 5.14, 0.73], [15.01, 4.45, 1.13], [9.99, 1.54, 1.25], [13.15, 5.66, 3.7], [14.94, 2.71, 3.97], [11.7, 2.06, 4.15], [9.96, 5.67, 4.4], [9.94, 3.25, 6.86], [11.7, 0.32, 7.12], [11.68, 6.18, 7.3], [13.44, 3.26, 7.54], [13.42, 0.83, 10.01], [11.69, 4.43, 10.26], [15.17, 3.8, 10.43], [10.21, 0.84, 10.73], [13.42, 4.95, 13.16], [15.14, 2.06, 13.3], [11.93, 1.37, 13.66], [10.22, 4.89, 13.84], [10.15, 2.41, 16.31], [15.0, 5.35, 16.55], [11.72, 6.11, 16.61], [13.42, 2.39, 17.02], [13.35, 4.8, 19.41], [15.13, 1.18, 19.67], [11.62, 1.87, 19.88], [16.59, 4.78, 20.12], [16.59, 7.18, 22.57], [11.61, 3.58, 22.83], [14.86, 4.24, 22.99], [13.1, 7.17, 23.27], [16.6, 3.04, 25.73], [14.86, 5.94, 25.95], [18.09, 6.63, 26.14], [13.1, 3.02, 26.39], [18.22, 5.14, 0.73], [21.74, 4.44, 1.13], [16.72, 1.54, 1.25], [19.88, 5.66, 3.7], [21.68, 2.71, 3.98], [18.43, 2.06, 4.15], [16.69, 5.67, 4.4], [16.67, 3.25, 6.86], [18.43, 0.32, 7.1], [18.41, 6.18, 7.31], [20.17, 3.26, 7.56], [20.16, 0.84, 10.01], [18.42, 4.44, 10.28], [21.9, 3.77, 10.48], [16.94, 0.86, 10.68], [20.17, 4.95, 13.18], [21.83, 1.95, 13.4], [18.64, 1.32, 13.62], [16.97, 4.93, 13.89], [16.89, 2.44, 16.34], [21.73, 5.45, 16.57], [18.42, 6.0, 16.74], [20.2, 2.45, 16.98], [20.08, 4.8, 19.48], [21.83, 1.2, 19.69], [18.36, 1.88, 19.86], [23.34, 4.78, 20.11], [23.33, 7.17, 22.56], [18.33, 3.58, 22.84], [21.59, 4.24, 23.0], [19.83, 7.17, 23.26], [23.33, 3.04, 25.74], [21.58, 5.94, 25.95], [24.82, 6.63, 26.14], [19.83, 3.02, 26.39], [3.48, 3.58, 1.23], [6.7, 5.9, 1.57], [8.0, 2.43, 1.82], [5.22, 1.62, 2.14], [4.49, 5.58, 2.78], [8.44, 4.75, 3.17], [3.02, 1.32, 3.41], [6.27, 3.62, 3.82], [6.92, 1.18, 4.3], [3.46, 3.48, 4.71], [7.97, 6.56, 4.89], [5.15, 5.78, 5.28], [8.01, 3.15, 5.96], [5.21, 2.33, 6.32], [9.71, 5.45, 6.54], [3.03, 1.21, 6.96], [6.89, 5.29, 7.39], [6.96, 1.07, 7.85], [4.72, 4.17, 8.06], [8.64, 3.39, 8.43], [4.77, 0.74, 9.09], [5.18, 6.46, 9.47], [6.47, 3.03, 9.68], [9.74, 5.34, 10.15], [3.68, 2.88, 10.56], [6.92, 5.19, 10.98], [8.22, 1.75, 11.21], [5.42, 0.94, 11.56], [4.72, 4.91, 12.25], [8.66, 4.05, 12.58], [3.25, 0.58, 12.81], [6.45, 2.92, 13.13], [7.13, 0.49, 13.76], [3.5, 2.77, 14.08], [8.26, 5.75, 14.43], [5.43, 5.18, 14.72], [5.32, 2.15, 15.5], [8.12, 2.67, 15.44], [10.09, 4.59, 16.04], [6.77, 6.91, 16.19], [9.72, 6.9, 17.1], [6.5, 4.55, 17.24], [8.61, 1.54, 17.61], [4.65, 2.51, 17.92], [8.62, 4.81, 18.51], [4.7, 5.65, 18.86], [6.86, 2.6, 19.16], [6.87, 6.82, 19.48], [2.94, 2.75, 20.13], [9.63, 6.96, 20.43], [5.14, 3.89, 20.67], [7.93, 4.72, 21.01], [11.81, 7.25, 21.72], [4.66, 1.57, 22.09], [10.11, 4.99, 22.28], [6.85, 2.69, 22.67], [6.19, 5.12, 23.2], [9.64, 2.83, 23.58], [8.36, 6.25, 23.8], [11.15, 7.12, 24.18], [5.08, 3.1, 24.83], [7.9, 3.92, 25.19], [6.61, 7.39, 25.43], [10.09, 5.08, 25.76], [9.39, 7.5, 26.35], [6.15, 5.21, 26.67], [8.35, 2.13, 26.98], [4.41, 2.98, 27.35], [8.37, 5.27, 27.9], [10.2, 3.58, 1.23], [13.43, 5.9, 1.57], [14.73, 2.43, 1.82], [11.95, 1.62, 2.14], [11.22, 5.58, 2.78], [15.17, 4.75, 3.17], [9.75, 1.32, 3.41], [13.0, 3.62, 3.82], [13.65, 1.18, 4.3], [10.19, 3.48, 4.7], [14.7, 6.56, 4.89], [11.88, 5.78, 5.28], [14.73, 3.16, 5.95], [11.93, 2.33, 6.32], [16.44, 5.44, 6.54], [9.76, 1.22, 6.98], [13.63, 5.29, 7.4], [13.67, 1.07, 7.85], [11.45, 4.16, 8.04], [15.37, 3.38, 8.42], [11.5, 0.71, 9.11], [11.92, 6.44, 9.46], [13.2, 3.02, 9.68], [16.48, 5.34, 10.1], [10.39, 2.87, 10.52], [13.65, 5.19, 10.97], [14.95, 1.75, 11.23], [12.17, 0.95, 11.61], [11.5, 4.76, 12.25], [15.42, 4.08, 12.56], [9.96, 0.59, 12.83], [13.24, 2.92, 13.19], [13.95, 0.56, 13.94], [10.28, 2.72, 14.08], [15.0, 5.79, 14.4], [12.13, 5.17, 14.71], [12.1, 2.19, 15.54], [14.86, 3.19, 15.72], [16.96, 4.57, 16.08], [13.67, 6.83, 16.51], [16.47, 6.82, 16.93], [13.12, 4.53, 17.3], [15.35, 1.52, 17.57], [11.37, 2.5, 17.95], [15.33, 4.83, 18.52], [11.41, 5.7, 18.89], [13.6, 2.59, 19.18], [13.57, 6.83, 19.59], [9.67, 2.75, 20.13], [16.35, 6.97, 20.44], [11.86, 3.89, 20.66], [14.65, 4.7, 21.02], [18.54, 7.23, 21.7], [11.4, 1.56, 22.07], [16.83, 4.99, 22.28], [13.57, 2.68, 22.68], [12.91, 5.13, 23.2], [16.37, 2.83, 23.58], [15.09, 6.24, 23.8], [17.88, 7.12, 24.17], [11.81, 3.1, 24.83], [14.62, 3.92, 25.2], [13.34, 7.39, 25.43], [16.82, 5.08, 25.76], [16.12, 7.5, 26.34], [12.88, 5.21, 26.67], [15.08, 2.12, 26.98], [11.14, 2.98, 27.35], [15.1, 5.27, 27.9], [16.93, 3.58, 1.23], [20.15, 5.9, 1.58], [21.46, 2.43, 1.82], [18.68, 1.62, 2.14], [17.95, 5.58, 2.78], [21.9, 4.75, 3.17], [16.48, 1.32, 3.41], [19.73, 3.62, 3.82], [20.38, 1.18, 4.31], [16.92, 3.48, 4.7], [21.42, 6.56, 4.9], [18.61, 5.78, 5.29], [21.46, 3.15, 5.96], [18.66, 2.33, 6.32], [23.16, 5.44, 6.54], [16.48, 1.22, 6.96], [20.36, 5.29, 7.4], [20.41, 1.07, 7.86], [18.18, 4.17, 8.05], [22.11, 3.36, 8.44], [18.22, 0.71, 9.08], [18.66, 6.45, 9.48], [19.93, 3.04, 9.68], [23.2, 5.32, 10.11], [17.1, 2.89, 10.5], [20.38, 5.18, 11.01], [21.69, 1.74, 11.19], [18.83, 1.06, 11.53], [18.2, 4.8, 12.27], [22.12, 4.04, 12.6], [16.71, 0.59, 12.81], [19.96, 2.9, 13.26], [21.91, 1.21, 15.3], [16.93, 2.71, 14.14], [21.78, 5.85, 14.35], [18.88, 5.23, 14.73], [18.86, 2.13, 15.52], [21.54, 3.54, 15.87], [23.7, 4.58, 16.08], [20.23, 6.89, 16.2], [23.22, 6.85, 16.94], [19.82, 4.61, 17.38], [22.09, 1.63, 17.69], [18.12, 2.54, 17.93], [22.05, 4.89, 18.54], [18.11, 5.7, 18.91], [20.31, 2.63, 19.2], [20.3, 6.84, 19.54], [16.4, 2.73, 20.09], [23.11, 6.95, 20.42], [18.57, 3.89, 20.68], [21.39, 4.73, 21.04], [25.28, 7.24, 21.68], [18.12, 1.56, 22.06], [23.57, 4.99, 22.28], [20.29, 2.7, 22.68], [19.63, 5.13, 23.21], [23.1, 2.83, 23.59], [21.82, 6.25, 23.8], [24.61, 7.11, 24.16], [18.54, 3.1, 24.84], [21.35, 3.92, 25.2], [20.07, 7.39, 25.43], [23.55, 5.08, 25.76], [22.85, 7.5, 26.34], [19.61, 5.21, 26.67], [21.81, 2.13, 26.98], [17.87, 2.98, 27.36], [21.83, 5.27, 27.9], [10.24, 6.89, 13.42]], "top_of_the_easiest_route_A": [[6.44, 1.58, 0.52], [6.33, 5.41, 28.83], [8.05, 1.82, 29.11], [4.75, 2.41, 29.32], [9.6, 5.37, 29.49], [13.17, 1.58, 0.52], [13.06, 5.41, 28.83], [14.78, 1.82, 29.11], [11.48, 2.41, 29.32], [16.33, 5.37, 29.49], [19.9, 1.58, 0.52], [19.79, 5.41, 28.83], [21.51, 1.82, 29.11], [18.21, 2.41, 29.32], [23.06, 5.37, 29.49], [1.64, 0.7, 0.04], [6.51, 3.79, 0.26], [9.49, 5.94, 0.46], [11.15, 6.3, 28.29], [6.61, 3.23, 28.53], [6.54, 7.48, 28.91], [9.45, 7.44, 29.64], [9.53, 3.21, 29.77], [4.9, 4.57, 30.09], [7.65, 5.57, 30.31], [7.56, 2.6, 31.12], [8.37, 0.7, 0.04], [13.23, 3.79, 0.26], [16.22, 5.94, 0.46], [17.88, 6.3, 28.29], [13.34, 3.23, 28.53], [13.27, 7.48, 28.91], [16.18, 7.44, 29.64], [16.26, 3.21, 29.77], [11.63, 4.57, 30.09], [14.38, 5.57, 30.31], [14.29, 2.6, 31.12], [15.1, 0.7, 0.04], [19.96, 3.79, 0.26], [22.94, 5.94, 0.46], [24.6, 6.3, 28.29], [20.07, 3.23, 28.53], [20.0, 7.48, 28.91], [22.9, 7.44, 29.64], [22.98, 3.21, 29.77], [18.35, 4.57, 30.09], [21.11, 5.57, 30.31], [21.02, 2.6, 31.12], [4.77, 5.14, 0.73], [8.28, 4.44, 1.13], [3.26, 1.54, 1.24], [6.42, 5.66, 3.7], [8.22, 2.71, 3.97], [4.97, 2.06, 4.14], [3.23, 5.67, 4.4], [3.22, 3.25, 6.86], [4.97, 0.32, 7.09], [4.95, 6.18, 7.31], [6.71, 3.26, 7.55], [6.71, 0.85, 10.0], [4.97, 4.45, 10.3], [8.43, 3.78, 10.45], [3.48, 0.85, 10.66], [6.74, 4.91, 13.25], [8.35, 2.01, 13.41], [5.19, 1.33, 13.59], [3.52, 4.97, 13.9], [3.34, 2.38, 16.27], [8.32, 5.53, 16.55], [5.01, 5.97, 16.71], [6.66, 2.3, 16.96], [6.65, 4.76, 19.42], [8.37, 1.22, 19.73], [4.88, 1.88, 19.84], [9.89, 4.79, 20.09], [9.87, 7.18, 22.57], [4.88, 3.58, 22.83], [8.14, 4.24, 22.99], [6.38, 7.17, 23.27], [9.87, 3.05, 25.74], [8.13, 5.94, 25.95], [11.37, 6.63, 26.14], [6.38, 3.02, 26.39], [11.5, 5.14, 0.73], [15.01, 4.44, 1.13], [9.99, 1.54, 1.24], [13.15, 5.66, 3.7], [14.94, 2.71, 3.97], [11.7, 2.06, 4.15], [9.96, 5.67, 4.39], [9.94, 3.25, 6.86], [11.7, 0.32, 7.11], [11.68, 6.18, 7.29], [13.43, 3.27, 7.55], [13.42, 0.83, 10.0], [11.66, 4.45, 10.28], [15.16, 3.8, 10.43], [10.2, 0.85, 10.71], [13.38, 4.97, 13.16], [15.1, 2.06, 13.25], [11.91, 1.36, 13.66], [10.15, 4.73, 13.93], [10.18, 2.34, 16.35], [14.98, 5.36, 16.57], [11.68, 6.11, 16.58], [13.43, 2.38, 17.03], [13.34, 4.8, 19.42], [15.14, 1.18, 19.69], [11.62, 1.87, 19.9], [16.6, 4.79, 20.11], [16.58, 7.19, 22.58], [11.61, 3.59, 22.83], [14.86, 4.24, 22.98], [13.1, 7.18, 23.26], [16.6, 3.04, 25.73], [14.85, 5.95, 25.95], [18.09, 6.63, 26.15], [13.1, 3.03, 26.39], [18.23, 5.14, 0.73], [21.74, 4.44, 1.13], [16.72, 1.54, 1.24], [19.88, 5.66, 3.7], [21.68, 2.71, 3.98], [18.43, 2.06, 4.14], [16.69, 5.67, 4.39], [16.67, 3.25, 6.86], [18.43, 0.32, 7.11], [18.41, 6.18, 7.3], [20.17, 3.26, 7.54], [20.16, 0.84, 10.0], [18.41, 4.42, 10.27], [21.9, 3.79, 10.46], [16.97, 0.82, 10.7], [20.18, 4.97, 13.18], [21.99, 2.06, 13.38], [18.54, 1.61, 13.6], [16.94, 4.94, 13.87], [16.88, 2.47, 16.37], [21.77, 5.41, 16.6], [18.42, 6.12, 16.67], [20.18, 2.46, 16.97], [20.06, 4.82, 19.45], [21.83, 1.2, 19.67], [18.36, 1.88, 19.87], [23.34, 4.78, 20.13], [23.33, 7.18, 22.58], [18.33, 3.59, 22.84], [21.59, 4.24, 23.0], [19.83, 7.17, 23.28], [23.33, 3.04, 25.74], [21.58, 5.94, 25.95], [24.82, 6.63, 26.14], [19.83, 3.02, 26.39], [3.48, 3.58, 1.23], [6.7, 5.9, 1.57], [8.0, 2.43, 1.82], [5.22, 1.62, 2.14], [4.49, 5.58, 2.78], [8.44, 4.75, 3.16], [3.02, 1.32, 3.41], [6.27, 3.62, 3.82], [6.92, 1.18, 4.3], [3.46, 3.48, 4.7], [7.97, 6.56, 4.89], [5.15, 5.78, 5.29], [8.01, 3.16, 5.95], [5.21, 2.33, 6.32], [9.71, 5.44, 6.54], [3.02, 1.22, 6.95], [6.9, 5.29, 7.4], [6.96, 1.07, 7.85], [4.73, 4.17, 8.05], [8.65, 3.36, 8.42], [4.76, 0.72, 9.06], [5.19, 6.45, 9.48], [6.46, 3.04, 9.68], [9.74, 5.34, 10.1], [3.65, 2.89, 10.54], [6.94, 5.19, 11.01], [8.23, 1.74, 11.17], [5.37, 0.99, 11.51], [4.75, 4.86, 12.28], [8.71, 4.02, 12.52], [3.26, 0.6, 12.8], [6.46, 2.9, 13.11], [7.06, 0.4, 13.46], [3.54, 2.82, 14.08], [7.99, 4.37, 14.88], [5.4, 5.28, 14.71], [5.38, 2.13, 15.46], [8.22, 1.69, 15.44], [10.17, 4.51, 16.17], [6.84, 6.93, 16.07], [9.71, 6.93, 17.0], [6.48, 4.55, 17.26], [8.66, 1.66, 17.72], [4.66, 2.48, 17.89], [8.6, 4.84, 18.5], [4.7, 5.66, 18.87], [6.83, 2.61, 19.18], [6.87, 6.83, 19.5], [2.95, 2.75, 20.08], [9.63, 6.97, 20.43], [5.13, 3.89, 20.68], [7.93, 4.73, 21.02], [11.81, 7.27, 21.7], [4.66, 1.57, 22.08], [10.11, 5.0, 22.27], [6.84, 2.7, 22.67], [6.18, 5.13, 23.2], [9.64, 2.84, 23.58], [8.36, 6.25, 23.8], [11.15, 7.12, 24.17], [5.08, 3.1, 24.84], [7.9, 3.92, 25.2], [6.61, 7.39, 25.43], [10.09, 5.08, 25.76], [9.39, 7.5, 26.34], [6.15, 5.21, 26.67], [8.35, 2.13, 26.98], [4.41, 2.98, 27.36], [8.37, 5.27, 27.9], [10.2, 3.58, 1.23], [13.43, 5.9, 1.57], [14.73, 2.43, 1.82], [11.95, 1.62, 2.14], [11.22, 5.58, 2.78], [15.17, 4.74, 3.16], [9.75, 1.32, 3.41], [13.0, 3.62, 3.82], [13.65, 1.18, 4.3], [10.19, 3.48, 4.7], [14.7, 6.56, 4.89], [11.88, 5.78, 5.28], [14.73, 3.15, 5.95], [11.93, 2.33, 6.32], [16.44, 5.44, 6.54], [9.76, 1.21, 6.97], [13.62, 5.29, 7.38], [13.68, 1.07, 7.85], [11.45, 4.17, 8.05], [15.37, 3.4, 8.42], [11.5, 0.71, 9.1], [11.91, 6.46, 9.45], [13.2, 3.03, 9.68], [16.48, 5.34, 10.14], [10.41, 2.87, 10.54], [13.62, 5.19, 10.98], [14.95, 1.75, 11.21], [12.16, 0.94, 11.6], [11.41, 4.92, 12.27], [15.39, 4.08, 12.55], [9.95, 0.59, 12.81], [13.19, 2.94, 13.15], [13.91, 0.58, 13.88], [10.23, 2.67, 14.14], [14.98, 5.79, 14.39], [12.08, 5.15, 14.7], [12.12, 2.19, 15.53], [14.85, 3.23, 15.79], [16.96, 4.64, 16.04], [13.63, 6.84, 16.4], [16.42, 6.83, 17.08], [13.1, 4.55, 17.3], [15.39, 1.49, 17.57], [11.42, 2.45, 17.97], [15.32, 4.79, 18.52], [11.4, 5.71, 18.88], [13.62, 2.59, 19.19], [13.58, 6.83, 19.55], [9.68, 2.76, 20.15], [16.35, 6.97, 20.45], [11.87, 3.9, 20.66], [14.66, 4.72, 21.02], [18.54, 7.25, 21.73], [11.4, 1.56, 22.09], [16.83, 5.0, 22.29], [13.57, 2.69, 22.67], [12.91, 5.13, 23.19], [16.37, 2.83, 23.58], [15.08, 6.25, 23.8], [17.88, 7.13, 24.19], [11.81, 3.11, 24.84], [14.62, 3.92, 25.2], [13.34, 7.39, 25.43], [16.82, 5.08, 25.76], [16.12, 7.5, 26.35], [12.88, 5.21, 26.67], [15.08, 2.13, 26.98], [11.14, 2.98, 27.36], [15.1, 5.27, 27.9], [16.93, 3.58, 1.23], [20.16, 5.9, 1.57], [21.46, 2.43, 1.82], [18.68, 1.62, 2.14], [17.95, 5.58, 2.78], [21.9, 4.75, 3.17], [16.48, 1.32, 3.41], [19.73, 3.62, 3.82], [20.38, 1.18, 4.3], [16.92, 3.48, 4.7], [21.42, 6.56, 4.9], [18.61, 5.78, 5.28], [21.46, 3.16, 5.96], [18.66, 2.33, 6.32], [23.16, 5.44, 6.54], [16.48, 1.22, 6.98], [20.36, 5.29, 7.4], [20.41, 1.07, 7.84], [18.18, 4.16, 8.05], [22.11, 3.36, 8.43], [18.24, 0.71, 9.09], [18.66, 6.42, 9.47], [19.93, 3.04, 9.68], [23.2, 5.33, 10.11], [17.09, 2.87, 10.5], [20.37, 5.18, 11.01], [21.68, 1.73, 11.23], [18.89, 1.08, 11.56], [18.23, 4.62, 12.3], [22.16, 4.1, 12.58], [16.72, 0.6, 12.83], [20.08, 2.87, 13.26], [21.81, 1.15, 15.11], [16.83, 2.74, 14.16], [21.77, 5.85, 14.36], [18.87, 5.32, 14.69], [18.81, 2.36, 15.51], [21.59, 3.5, 15.87], [23.74, 4.57, 16.1], [20.34, 6.86, 16.33], [23.26, 6.85, 16.9], [19.81, 4.62, 17.35], [22.09, 1.6, 17.63], [18.11, 2.54, 17.95], [22.05, 4.9, 18.56], [18.12, 5.74, 18.91], [20.32, 2.63, 19.18], [20.3, 6.85, 19.6], [16.4, 2.73, 20.11], [23.11, 6.96, 20.44], [18.57, 3.9, 20.67], [21.39, 4.7, 21.04], [25.28, 7.23, 21.69], [18.12, 1.57, 22.07], [23.57, 4.99, 22.29], [20.29, 2.7, 22.68], [19.63, 5.13, 23.21], [23.1, 2.84, 23.58], [21.82, 6.25, 23.8], [24.62, 7.12, 24.17], [18.54, 3.11, 24.84], [21.35, 3.92, 25.2], [20.07, 7.39, 25.44], [23.55, 5.08, 25.76], [22.85, 7.5, 26.34], [19.61, 5.21, 26.67], [21.81, 2.13, 26.98], [17.87, 2.98, 27.36], [21.83, 5.27, 27.9], [9.17, 6.47, 14.11]]}, "notes_on_the_results": {"doubts": ["For the O interstitial, at the boundary: the two grains differ in potential, which draws its charge to one side, and which a real boundary's space charge would partly screen.", "For the O interstitial, at the boundary: its highest hop along [101] moves 5 atoms at once, by 9.5 Å in all, in a cell only 11.9 Å wide, so its barrier may depend on that width.", "For the O interstitial, at the boundary: its highest hop along the normal to [101] moves 5 atoms at once, by 9.5 Å in all, in a cell only 11.9 Å wide, so its barrier may depend on that width."]}, "run_times": ["search for forms and paths on the learned potential PET-MAD, 2 runs (361 atoms): 78 to 11,381 s each on 16 vCPUs (AMD EPYC 9755, Intel Xeon).", "r²SCAN relaxations of forms, paths and saddles in the DFT code, 72 runs (361 atoms): 222 to 19,475 s each on 32 vCPUs (AMD EPYC, AMD EPYC 9755, Intel Xeon, Intel Xeon 6975P-C).", "search for forms and paths on the learned potential PET-MAD, 15 runs (241 to 361 atoms): 2 to 6,383 s each on 8 vCPUs (AMD EPYC, AMD EPYC 9755, Intel Xeon).", "r²SCAN relaxations of forms, paths and saddles in the DFT code, 9 runs (361 atoms): 16 to 83 s each on one H100.", "r²SCAN single point, with a search for lower electronic states, in the DFT code, 13 runs (240 to 361 atoms): 27 to 74 s each on one H100.", "HSE06 stresses of the perfect crystal, for its lattice, in the DFT code (12 atoms): 42 s on 16 vCPUs (AMD EPYC).", "HSE06 single point, with a search for lower electronic states, in the DFT code, 4 runs (241 to 361 atoms): 82 to 205 s each on one H100.", "r²SCAN electronic permittivity of the perfect crystal (12 atoms): 29 s on 16 vCPUs (AMD EPYC).", "DD-PBE0 stresses of the perfect crystal, for its lattice, in the DFT code (12 atoms): 34 s on 16 vCPUs (AMD EPYC).", "DD-PBE0 single point, with a search for lower electronic states, in the DFT code, 4 runs (241 to 361 atoms): 95 to 239 s each on one H100.", "PBEsol stresses of the perfect crystal, for its lattice, in the DFT code (12 atoms): 10 s on 16 vCPUs (AMD EPYC).", "PBEsol single point, with a search for lower electronic states, in the DFT code, 5 runs (241 to 361 atoms): 19 to 40 s each on one H100.", "r²SCAN single point, with a search for lower electronic states, in the DFT code (360 atoms): 55 s on one H200.", "HSE06 single point, with a search for lower electronic states, in the DFT code, 2 runs (240 to 360 atoms): 86 to 177 s each on one H200.", "DD-PBE0 single point, with a search for lower electronic states, in the DFT code, 2 runs (240 to 360 atoms): 99 to 208 s each on one H200.", "r²SCAN band edges of the perfect crystal (12 atoms): 5 s on 16 vCPUs (AMD EPYC).", "HSE06 band edges of the perfect crystal (12 atoms): 14 s on 16 vCPUs (AMD EPYC).", "DD-PBE0 band edges of the perfect crystal (12 atoms): 16 s on 16 vCPUs (AMD EPYC).", "PBEsol band edges of the perfect crystal (12 atoms): 4 s on 16 vCPUs (AMD EPYC).", "r²SCAN relaxations of forms, paths and saddles in the DFT code, 34 runs (241 atoms): 100 to 4,130 s each on 16 vCPUs (AMD EPYC, Intel Xeon).", "PBEsol single point, with a search for lower electronic states, in the DFT code (240 atoms): 21 s on one H200."]}